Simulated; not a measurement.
{"step": "Zr(CH3)2Cp2* + H* → Zr(CH3)2(Cp)* + CpH*", "abbreviations": {"CpH": "cyclopentadiene, C5H6", "Cp": "cyclopentadienyl, C5H5"}, "face": "ZrSi₂(021)", "about": "Part of a network of reactions for the thermal atomic layer deposition of ZrSi2 on itself. The slab was cut from the crystal at rev-vdW-DF2's lattice (a = 3.698, b = 14.789, c = 3.674 Å), and is 8.9 Å thick, with its lowest 56% of atoms held and Si outermost. In rev-vdW-DF2 it had the lowest surface energy, by only 2.8%, of 36 endings of 9 low-index faces that aren't polar, each in its smallest cell, at chemical potentials midway between those of the film's equilibria with its two neighbouring solids. In rev-vdW-DF2's tests of this slab with Cl, CO and an adatom, a finer k-mesh than the energies' moved an energy of adsorption by up to 0.02 eV (1.3%), a wider cell (where the site was the same) by 0.03 eV (2.3%), and more held layers by 0.10 eV (7.1%), where the percentages are of those energies' mean size. By rev-vdW-DF2's static energies this ending would take up more Si even at the film's Si-poor limit, so a lone fragment here binds to a face that would probably be partly covered.", "method": "Plane-wave PAW DFT in our DFT code. rev-vdW-DF2 made the structures and vibrations, from starts that learned potentials proposed, and r²SCAN+rVV10, optB88-vdW and RPBE are single points on those structures. optB88-vdW is close kin to rev-vdW-DF2, so their agreement shows little, and RPBE has no dispersion, so it binds large fragments too weakly. A star marks what is adsorbed. Each fragment is alone in its cell on a clean face, where a film that grows is crowded and rough. Energies are electronic, with no zero-point energy unless they say so. The slab is Zr30Si60, with its lowest 50 atoms held, in a cell of 1.53 nm² by 30 Å, with a dipole correction. Its k-mesh is 2×2 shifted for structures and 2×2 shifted for energies, which are extrapolated from a Gaussian smearing of 0.2 eV. Each energy had a search for lower electronic states. rev-vdW-DF2's also tested for a magnet, and the other methods have spin only where it found one. Wavenumbers are with the slab held still, so by the reduced mass the stretch of a bond to one of its atoms is too low, by up to about half where that atom is much the lighter. Reactants and products are each at their lowest found, and apart, from runs that aren't among those timed here. For a metal complex that any cycle doses, a whole silane, H2, O2, O3 and N2O, that is only among the forms in which it lands from the gas. Atoms count as bonded within 1.22 times the sum of their covalent radii plus 0.1 Å, and hollows of different stacking aren't told apart.", "search": "The learned potential PET-MAD began 64 scans, and refined the lowest. Another learned potential climbed from 32 copies of the lowest tops. DFT tried 3 of the lowest paths, and a lower one may exist. Moves between sites and conformers are taken to be faster than the step. One calculator jumped between all these structures, which is the likely cause of any warning on its trajectory's energy.", "known_errors": ["Against 15 barriers of small molecules on Ru, Rh, Ir and NiAl, derived from measurements (three are those of functionals that match molecular beams, one of them RPBE), the mean absolute error was 0.41 eV (46% of the mean size) in rev-vdW-DF2, 0.50 (55%) in r²SCAN+rVV10, 0.35 (39%) in optB88-vdW and 0.16 (18%) in RPBE. On average rev-vdW-DF2 put the 7 from the gas 0.56 eV (77%) too low, the 5 splittings on the surface 0.29 eV (31%) too low and the 3 recombinations 0.28 eV (22%) too high. In rev-vdW-DF2, 29 differences between them of over 0.2 eV (0.87 on average) were 58% off, and 86% had the right sign. So rev-vdW-DF2 missed our pass mark (0.2 eV and 25%, with differences under 50% off and 85% right in sign). RPBE met it. Trends between faces are barely tested. No measured case had a halogen, a precursor or a large ligand, or was on Mo or a silicide.", "In all 26 whole reactions that were checked against tabulated enthalpies (of metal halides, carbonyls and RuO₄), all four methods put the way from the gaseous precursor to the film too far uphill, by a mean 1.6 to 1.9 eV a molecule (47% to 57% of the mean size). Their spread doesn't show this error, and how it's shared among the steps is unknown.", "A random 162 steps were searched again on PET-MAD alone, about three times as hard and from another seed. In rev-vdW-DF2 its top was over 0.1 eV lower (about 14% of a typical barrier) in 24, and that much higher in 11. Only 10 of the lower ones were converged saddles that lead to the products, and those were at most 0.5 eV lower.", "As a test of the program alone, VASP made r²SCAN+rVV10 single points on the same structures for 1099 steps of smaller fragments without spin. Its barriers differed from our DFT code's by a mean 0.004 eV (0.6% of their mean size), and by at most 0.03."], "outcome": "The top is a saddle that was converged on DFT's forces, with a negative curvature along its mode. DFT relaxations from its two sides gave the structures before and after it. Those could stop at 0.05 eV/Å, so either may be a shelf and no true minimum. It's the highest point of a path of several stages, not all of which DFT followed.", "reaction_energy_eV": {"rev-vdW-DF2": -0.26, "r²SCAN+rVV10": -0.3, "optB88-vdW": -0.15, "RPBE": 0.36, "range": "0.66 eV, 247% of their mean size (0.15 eV without RPBE)", "signs": "differ, but only by RPBE's"}, "in_rev-vdW-DF2": {"apart": {"Zr(CH3)2Cp2*": "C to 1 Si and 1 Zr; H to 1 Zr", "H*": "H to 1 Si and 1 Zr", "Zr(CH3)2(Cp)*": "Zr to 2 Si and 2 Zr; C to 1 Si and 1 Zr", "CpH*": "C to 1 Si (×2)"}, "along_the_path": {"before": {"eV_against_the_top_on_the_structures_mesh": -0.72, "parting_Zr1–C10_Å": 2.59, "forming_C16–H30_Å": 2.67, "bonded": "C to 1 Si (×2); C to 1 Zr; H to 1 Si and 1 Zr"}, "top": {"eV_against_the_top_on_the_structures_mesh": 0.0, "forming_C16–H30_Å": 1.64, "bonded": "C to 1 Si (×2); C to 1 Zr; H to 1 Zr"}, "after": {"eV_against_the_top_on_the_structures_mesh": -0.55, "parting_Zr1–C10_Å": 2.5, "forming_C16–H30_Å": 1.13, "bonded": "C to 1 Si (×2); C to 1 Zr"}}, "at_the_top": {"bonds_to_the_slab_Å": {"C10–Si(s)": [2.0], "C12–Zr(s)": [2.55], "C14–Si(s)": [1.96], "H30–Zr(s)": [1.99]}, "own_bonds_Å": {"Zr1–C2": 2.26, "Zr1–C6": 2.28, "C10–C12": 1.53, "Zr1–C14": 2.88, "C12–C14": 1.54, "Zr1–C16": 2.88, "C14–C16": 1.51, "Zr1–C18": 2.52, "C10–C18": 1.49, "C16–C18": 1.4, "Zr1–C20": 2.53, "Zr1–C22": 2.51, "C20–C22": 1.42, "Zr1–C24": 2.52, "C22–C24": 1.43, "Zr1–C26": 2.55, "C24–C26": 1.42, "Zr1–C28": 2.56, "C20–C28": 1.42, "C26–C28": 1.42}, "bader_charge_e": -1.39, "bader_charges_e": {"Zr1": 2.02, "C2": -0.44, "C6": -0.45, "C10": -0.6, "C12": -0.43, "C14": -0.56, "C16": -0.04, "C18": -0.19, "C20": -0.13, "C22": -0.17, "C24": -0.16, "C26": -0.13, "C28": -0.12}, "work_function_eV": {"clean": 4.93, "with_it": 4.26}, "d_band_centre_of_the_bonded_atoms_when_clean_eV": 1.3, "largest_move_of_a_slab_atom_Å": 0.2}}, "notes": ["Zr(CH3)2Cp2* is taken as it lands from the gas, with no full bond from its Zr to the slab. A form with one may be much lower, and may be the one in which it lands on another face.", "Whatever has over nine atoms other than H is in a wider cell than the rest. Each energy is taken against its own cell's clean slab."], "run_times": ["a search for a fragment's poses with the learned potential PET-MAD (119 atoms): 1,469 s on 16 vCPUs (Intel Xeon).", "a search for a step's saddles with the learned potential PET-MAD (120 atoms): 6,246 s on 16 vCPUs (AMD EPYC).", "rev-vdW-DF2 search for a saddle and its ends in our DFT code, with the learned potential PET-MAD choosing the steps, 2 runs (120 atoms): 619 to 5,121 s each on 16 vCPUs (AMD EPYC).", "rev-vdW-DF2 relaxation of a slab in our DFT code (90 atoms): 52 s on 16 vCPUs (AMD EPYC).", "rev-vdW-DF2 single point on a slab in our DFT code, with a search for lower electronic states, 3 runs (90 to 120 atoms): 37 to 408 s each on 16 vCPUs (AMD EPYC, Intel Xeon).", "r²SCAN+rVV10 single point on a slab in our DFT code, with a search for lower electronic states, 2 runs (90 to 120 atoms): 191 to 193 s each on 16 vCPUs (AMD EPYC, Intel Xeon).", "optB88-vdW single point on a slab in our DFT code, with a search for lower electronic states, 2 runs (90 to 120 atoms): 37 to 39 s each on 16 vCPUs (AMD EPYC).", "RPBE single point on a slab in our DFT code, with a search for lower electronic states, 2 runs (90 to 120 atoms): 29 to 56 s each on 16 vCPUs (AMD EPYC, Intel Xeon).", "searches for saddles and their ends with a learned potential, and not DFT (120 atoms): 13 s on one shared H100.", "rev-vdW-DF2 relaxation of a held top in our DFT code, with the learned potential PET-MAD choosing the steps (120 atoms): 288 s on 16 vCPUs (Intel Xeon).", "rev-vdW-DF2 force constants of an adsorbate by finite differences in our DFT code, 5 runs (120 atoms): 634 to 1,581 s each on 16 vCPUs (AMD EPYC, Intel Xeon)."]}